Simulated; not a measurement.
{"series": "The ions of MoCpₙH, in the gas", "what_changes": "the number of Cp ligands, n", "about": "These values are gathered from the members' own records, and the series may have further members that aren't given here. A pair of members is compared in the methods that have both. The methods disagree on it if two put it in opposite orders, each by more than any stated margin, and it's otherwise too close to tell if one is within that margin. Signs are counted likewise. A percentage is null where the mean size is within the margin. Agreement between methods doesn't show that they're right.", "quantities": [{"quantity": "the vertical ionisation energy, in eV", "methods_and_checks": ["Single points in PySCF, in a triple-zeta basis with diffuse functions (quadruple zeta for CCSD(T)), on ωB97X-D3(BJ) structures, with a shared spin–orbit shift and, unless the value is vertical, zero-point energy. A member may never have been made. The check that follows covers only the members that are marked as within it. On 24 measured vertical ionisation energies of transition metals' compounds (d⁰ and d¹⁰ halides and oxides, metallocenes and two carbonyls), ωB97M-V is off by a mean of 0.22 eV (2.3%), which passes the limit of 5% that was set beforehand, as do its trends."], "members": [{"member": "MoH", "ωB97M-V": 7.49, "PBE0-D3(BJ)": 7.72, "r²SCAN-D4": 7.92, "B2GP-PLYP-D3(BJ)": 7.57, "CCSD(T)": 7.65}, {"member": "MoCpH", "note": "The quintet of MoCpH lies too close to its triplet to be sure of its spin.", "ωB97M-V": 6.61, "PBE0-D3(BJ)": 6.5, "r²SCAN-D4": 6.51, "B2GP-PLYP-D3(BJ)": 6.61, "CCSD(T)": 6.64}, {"member": "MoCp2H", "ωB97M-V": 6.17, "PBE0-D3(BJ)": 6.12, "r²SCAN-D4": 6.15, "B2GP-PLYP-D3(BJ)": 6.22}], "agreement": {"margin": 0.05, "all methods": {"on_each_member's_sign": {"agree": 3, "disagree": 0}, "on_each_pair's_order": {"agree": 3, "disagree": 0}}, "PBE0-D3(BJ) against ωB97M-V": {"on_each_member's_sign": {"agree": 3, "disagree": 0}, "on_each_pair's_order": {"agree": 3, "disagree": 0}, "mean_difference": 0.0233, "mean_absolute_difference_as_percent_of_the_mean_size": 1.9, "mean_absolute_difference_in_changes_between_members_as_percent_of_their_mean_size": 25.8}, "r²SCAN-D4 against ωB97M-V": {"on_each_member's_sign": {"agree": 3, "disagree": 0}, "on_each_pair's_order": {"agree": 3, "disagree": 0}, "mean_difference": 0.103, "mean_absolute_difference_as_percent_of_the_mean_size": 2.7, "mean_absolute_difference_in_changes_between_members_as_percent_of_their_mean_size": 40.2}, "B2GP-PLYP-D3(BJ) against ωB97M-V": {"on_each_member's_sign": {"agree": 3, "disagree": 0}, "on_each_pair's_order": {"agree": 3, "disagree": 0}, "mean_difference": 0.0433, "mean_absolute_difference_as_percent_of_the_mean_size": 0.6, "mean_absolute_difference_in_changes_between_members_as_percent_of_their_mean_size": 6.1}, "CCSD(T) against ωB97M-V": {"on_each_member's_sign": {"agree": 2, "disagree": 0}, "on_each_pair's_order": {"agree": 1, "disagree": 0}, "mean_difference": 0.095, "mean_absolute_difference_as_percent_of_the_mean_size": 1.3, "mean_absolute_difference_in_changes_between_members_as_percent_of_their_mean_size": 14.8}}}, {"quantity": "the adiabatic ionisation energy, in eV", "methods_and_checks": ["Single points in PySCF, in a triple-zeta basis with diffuse functions (quadruple zeta for CCSD(T)), on ωB97X-D3(BJ) structures, with a shared spin–orbit shift and, unless the value is vertical, zero-point energy. A member may never have been made. Each ion has the lowest form that any start reached. Other isomers weren't searched for, and may lie lower. The check that follows covers only the members that are marked as within it. On 23 measured adiabatic ionisation energies of transition metals' compounds (small oxides, carbonyls, Cp compounds and three monofluorides), ωB97M-V is off by a mean of 0.22 eV (2.9%), which passes the limit of 5% that was set beforehand, as do its trends."], "members": [{"member": "MoH", "ωB97M-V": 7.48, "PBE0-D3(BJ)": 7.71, "r²SCAN-D4": 7.92, "B2GP-PLYP-D3(BJ)": 7.56, "CCSD(T)": 7.65}, {"member": "MoCpH", "note": "The quintet of MoCpH lies too close to its triplet to be sure of its spin.", "ωB97M-V": 6.33, "PBE0-D3(BJ)": 6.26, "r²SCAN-D4": 6.26, "B2GP-PLYP-D3(BJ)": 6.35, "CCSD(T)": 6.41}, {"member": "MoCp2H", "ωB97M-V": 6.02, "PBE0-D3(BJ)": 5.99, "r²SCAN-D4": 6.0, "B2GP-PLYP-D3(BJ)": 6.08}], "agreement": {"margin": 0.05, "all methods": {"on_each_member's_sign": {"agree": 3, "disagree": 0}, "on_each_pair's_order": {"agree": 3, "disagree": 0}}, "PBE0-D3(BJ) against ωB97M-V": {"on_each_member's_sign": {"agree": 3, "disagree": 0}, "on_each_pair's_order": {"agree": 3, "disagree": 0}, "mean_difference": 0.0433, "mean_absolute_difference_as_percent_of_the_mean_size": 1.7, "mean_absolute_difference_in_changes_between_members_as_percent_of_their_mean_size": 20.5}, "r²SCAN-D4 against ωB97M-V": {"on_each_member's_sign": {"agree": 3, "disagree": 0}, "on_each_pair's_order": {"agree": 3, "disagree": 0}, "mean_difference": 0.117, "mean_absolute_difference_as_percent_of_the_mean_size": 2.7, "mean_absolute_difference_in_changes_between_members_as_percent_of_their_mean_size": 34.9}, "B2GP-PLYP-D3(BJ) against ωB97M-V": {"on_each_member's_sign": {"agree": 3, "disagree": 0}, "on_each_pair's_order": {"agree": 3, "disagree": 0}, "mean_difference": 0.0533, "mean_absolute_difference_as_percent_of_the_mean_size": 0.8, "mean_absolute_difference_in_changes_between_members_as_percent_of_their_mean_size": 4.1}, "CCSD(T) against ωB97M-V": {"on_each_member's_sign": {"agree": 2, "disagree": 0}, "on_each_pair's_order": {"agree": 1, "disagree": 0}, "mean_difference": 0.125, "mean_absolute_difference_as_percent_of_the_mean_size": 1.8, "mean_absolute_difference_in_changes_between_members_as_percent_of_their_mean_size": 7.8}}}, {"quantity": "the adiabatic electron affinity, in eV", "methods_and_checks": ["Single points in PySCF, in a triple-zeta basis with diffuse functions (quadruple zeta for CCSD(T)), on ωB97X-D3(BJ) structures, with a shared spin–orbit shift and, unless the value is vertical, zero-point energy. A member may never have been made. Each ion has the lowest form that any start reached. Other isomers weren't searched for, and may lie lower. The check that follows covers only the members that are marked as within it. On 36 measured adiabatic electron affinities of transition metals' compounds (mostly oxides and carbonyls, with only two halides), ωB97M-V is off by a mean of 0.20 eV (9.8%), which passes the limit of 12% that was set beforehand, as do its trends."], "members": [{"member": "MoH", "note": "The methods disagree on the spin of MoH⁻: the septet is lower in PBE0-D3(BJ) and r²SCAN-D4, by up to 0.05 eV. The relaxed MoH⁻ is taken as the quintet in every method. In the reference determinant of CCSD(T), MoH⁻ is a mixture of spins (⟨S²⟩ is 6.57, against 6.00 for a pure quintet), which makes CCSD(T) and B2GP-PLYP-D3(BJ) less sure.", "ωB97M-V": 0.53, "PBE0-D3(BJ)": 0.35, "r²SCAN-D4": 0.36, "B2GP-PLYP-D3(BJ)": 0.41, "CCSD(T)": 0.57}, {"member": "MoCpH", "note": "The quintet of MoCpH lies too close to its triplet to be sure of its spin.", "ωB97M-V": 0.84, "PBE0-D3(BJ)": 0.87, "r²SCAN-D4": 1.01, "B2GP-PLYP-D3(BJ)": 0.73, "CCSD(T)": 0.89}, {"member": "MoCp2H", "ωB97M-V": 0.58, "PBE0-D3(BJ)": 0.57, "r²SCAN-D4": 0.61, "B2GP-PLYP-D3(BJ)": 0.81}], "agreement": {"margin": 0.05, "all methods": {"on_each_member's_sign": {"agree": 3, "disagree": 0}, "on_each_pair's_order": {"agree": 1, "disagree": 1, "too_close_to_tell": 1}}, "PBE0-D3(BJ) against ωB97M-V": {"on_each_member's_sign": {"agree": 3, "disagree": 0}, "on_each_pair's_order": {"agree": 2, "disagree": 0, "too_close_to_tell": 1}, "mean_difference": -0.0533, "mean_absolute_difference_as_percent_of_the_mean_size": 11.3, "mean_absolute_difference_in_changes_between_members_as_percent_of_their_mean_size": 67.7}, "r²SCAN-D4 against ωB97M-V": {"on_each_member's_sign": {"agree": 3, "disagree": 0}, "on_each_pair's_order": {"agree": 2, "disagree": 0, "too_close_to_tell": 1}, "mean_difference": 0.01, "mean_absolute_difference_as_percent_of_the_mean_size": 19.0, "mean_absolute_difference_in_changes_between_members_as_percent_of_their_mean_size": 109.7}, "B2GP-PLYP-D3(BJ) against ωB97M-V": {"on_each_member's_sign": {"agree": 3, "disagree": 0}, "on_each_pair's_order": {"agree": 1, "disagree": 1, "too_close_to_tell": 1}, "mean_difference": 0.0, "mean_absolute_difference_as_percent_of_the_mean_size": 23.6, "mean_absolute_difference_in_changes_between_members_as_percent_of_their_mean_size": 112.9}, "CCSD(T) against ωB97M-V": {"on_each_member's_sign": {"agree": 2, "disagree": 0}, "on_each_pair's_order": {"agree": 1, "disagree": 0}, "mean_difference": 0.045, "mean_absolute_difference_as_percent_of_the_mean_size": 6.6, "mean_absolute_difference_in_changes_between_members_as_percent_of_their_mean_size": 3.2}}}, {"quantity": "the peak of the total cross section for ionisation by electrons, in Å²", "methods_and_checks": ["The binary-encounter-Bethe (BEB) model, on PySCF's Hartree–Fock orbitals with its threshold moved to DFT's ionisation energy, or on G₀W₀'s levels from ωB97X-D3(BJ). Both have core potentials beyond Ne. On 1 measured peak cross section of a transition metal's compound, BEB on Hartree–Fock's levels is off by 0.30 Å² (2.0%), but that is too few to judge."], "members": [{"member": "MoH", "BEB on Hartree–Fock's levels": 6.71, "BEB on G₀W₀'s levels": 7.72}, {"member": "MoCpH", "note": "The quintet of MoCpH lies too close to its triplet to be sure of its spin.", "BEB on Hartree–Fock's levels": 16.8, "BEB on G₀W₀'s levels": 19.6}, {"member": "MoCp2H", "BEB on Hartree–Fock's levels": 27.7, "BEB on G₀W₀'s levels": 32.4}], "agreement": {"BEB on G₀W₀'s levels against BEB on Hartree–Fock's levels": {"on_each_member's_sign": {"agree": 3, "disagree": 0}, "on_each_pair's_order": {"agree": 3, "disagree": 0}, "mean_difference": 2.84, "mean_absolute_difference_as_percent_of_the_mean_size": 16.6, "mean_absolute_difference_in_changes_between_members_as_percent_of_their_mean_size": 17.6}}}, {"quantity": "the mean static electronic polarisability, in Å³", "methods_and_checks": ["ωB97M-V without its VV10 term, in PySCF, with all electrons in x2c-TZVPPall and diffuse functions. The polarisability is the electronic part alone, from the dipole in small static fields. The check that follows covers only the members that are marked as within it. On 16 measured polarisabilities (of hydrides, halides, three metallocenes and OsO4), ωB97M-V is off by a mean of 0.31 Å³ (3.6%), which passes the limit of 6% that was set beforehand, as do its trends."], "members": [{"member": "MoH", "ωB97M-V": 10.1}, {"member": "MoCpH", "note": "The quintet of MoCpH lies too close to its triplet to be sure of its spin.", "ωB97M-V": 14.2}, {"member": "MoCp2H", "ωB97M-V": 20.8}]}]}